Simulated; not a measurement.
{"formula": "AcI2F", "space_group": "R3m", "property": "electric field gradients and quadrupole couplings", "method": {"name": "r²SCAN+rVV10", "program": "dft", "known_error": "In our tests on 74 crystals, 83 quadrupole couplings of various elements lay typically 10% from the measured ones, and within 25% four times in five, though small ones can be far off."}, "notes": ["The gradients are for atoms at rest. Vzz is the tensor's principal value of largest size. A coupling is the size of eQVzz/h, for the isotope's tabulated quadrupole moment Q (Stone, IAEA, INDC(NDS)-0833, 2021). A site's number counts its element's sites in the structure's order.", "Spin–orbit coupling is left out, which can move the gradients at and beside I. In our tests it moved some heavy elements' by next to nothing, and Bi's in Bi₂Se₃ by over half.", "We haven't compared a gradient at Ac with measurement, so the known error doesn't cover it.", "The remaining notes are on the crystal's structure and ground state.", "The gap of a halide in r²SCAN+rVV10 is typically 25 to 35% too narrow, by our tests.", "With spin–orbit coupling a gap in r²SCAN+rVV10 is usually too narrow, so it needn't be nearer the real one than the gap without."], "structure": {"cell": {"a": 4.422, "c": 23.801}, "sites": [["Ac", "3a", 0, 0, 0], ["I", "3a", 0, 0, 0.238], ["I", "3a", 0, 0, 0.4287], ["F", "3a", 0, 0, 0.6667]], "relaxed_in": "r²SCAN+rVV10", "starting_structure": "a calculated one from the Alexandria database"}, "values": {"sites": {"Ac": {"Vzz_1e21_V_per_m2": 23.8, "asymmetry": 0.0}, "I1": {"Vzz_1e21_V_per_m2": 6.66, "asymmetry": 0.0, "Vzz_axis": "along c", "isotope": "127I", "quadrupole_coupling_size_MHz": 111, "highest_NQR_line_MHz": 33.3}, "I2": {"Vzz_1e21_V_per_m2": 6.76, "asymmetry": 0.0, "Vzz_axis": "along c", "isotope": "127I", "quadrupole_coupling_size_MHz": 113, "highest_NQR_line_MHz": 33.8}, "F": {"Vzz_1e21_V_per_m2": -4.61, "asymmetry": 0.0}}}, "ground_state": {"method": "r²SCAN+rVV10", "program": "dft", "energy_above_hull_meV_per_atom": 0, "magnetic_order": "none"}, "notes_on_the_results": {"notes": ["By Löwdin's projections, I1's p orbital along the axis of Vzz holds 1.72 electrons, and the two across it 1.75 each on average; I2's p orbital along the axis of Vzz holds 1.72 electrons, and the two across it 1.75 each on average. These counts move charge from anions to cations, so they compare only between sites with like neighbours, and to about 0.03 electron. In our tests an imbalance of under 0.2 electron followed the gradient poorly.", "The remaining notes are on the crystal's structure and ground state.", "The crystal's relaxation began in space group Cm with 4 atoms in the primitive cell, and ended within 0.03 Å of the higher symmetry of space group R3m."]}, "run_times": {"this_property": ["r²SCAN+rVV10 single point with electric field gradients (4 atoms, 288 k-points): 58 s on 4 vCPUs (Intel Xeon).", "r²SCAN+rVV10 single point (4 atoms, 288 k-points): 24 s on 4 vCPUs (AMD EPYC).", "Together these used 5.5 vCPU-minutes."]}}